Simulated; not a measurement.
{"series": "H between the atoms in GaP, at each charge, as a scatterer of heat", "what_changes": "the charge", "about": "These values are gathered from the members' own records, and the series may have further members that aren't given here. A pair of members is compared in the methods that have both. The methods disagree on it if two put it in opposite orders, each by more than any stated margin, and it's otherwise too close to tell if one is within that margin. Signs are counted likewise. A percentage is null where the mean size is within the margin. Agreement between methods doesn't show that they're right.", "quantities": [{"quantity": "the thermal resistivity that 1e20 defects per cm³ add at 300 K, in m K/kW", "methods_and_checks": ["Each value is from VASP's force constants in that method, our T-matrix for one defect, and phono3py's Boltzmann equation, with our own sum over the three lowest branches. HSE06 and PBEsol take part of their force constants from r²SCAN, so the three aren't independent. Scattering by free carriers is left out, and for dopants that give them the measured added resistivity is typically four times r²SCAN's. For other impurities r²SCAN's is typically off by a factor of 1.6, either way. Both missed our pass mark of 1.5. Defects nearly always lower the conductivity, so the tally of signs says little here."], "members": [{"member": "a charge of +1", "note": "It's rough in every method, for a reason that its own record gives.", "r²SCAN": 18.4, "HSE06": 19.0, "PBEsol": 22.3}, {"member": "a charge of −1", "r²SCAN": 16.7, "HSE06": 15.0, "PBEsol": 17.0}], "agreement": {"all methods": {"on_each_member's_sign": {"agree": 2, "disagree": 0}, "on_each_pair's_order": {"agree": 1, "disagree": 0}}, "HSE06 against r²SCAN": {"on_each_member's_sign": {"agree": 2, "disagree": 0}, "on_each_pair's_order": {"agree": 1, "disagree": 0}, "mean_difference": -0.55, "mean_absolute_difference_as_percent_of_the_mean_size": 6.6, "mean_absolute_difference_in_changes_between_members_as_percent_of_their_mean_size": 135.3}, "PBEsol against r²SCAN": {"on_each_member's_sign": {"agree": 2, "disagree": 0}, "on_each_pair's_order": {"agree": 1, "disagree": 0}, "mean_difference": 2.1, "mean_absolute_difference_as_percent_of_the_mean_size": 12.0, "mean_absolute_difference_in_changes_between_members_as_percent_of_their_mean_size": 211.8}}}, {"quantity": "the fall in the conductivity, as a mean over directions, at 300 K with 1e20 defects per cm³, in per cent", "methods_and_checks": ["Each value is from VASP's force constants in that method, our T-matrix for one defect, and phono3py's Boltzmann equation, with our own sum over the three lowest branches. HSE06 and PBEsol take part of their force constants from r²SCAN, so the three aren't independent. Scattering by free carriers is left out, and for dopants that give them the measured added resistivity is typically four times r²SCAN's. For other impurities r²SCAN's is typically off by a factor of 1.6, either way. Both missed our pass mark of 1.5. Defects nearly always lower the conductivity, so the tally of signs says little here."], "members": [{"member": "a charge of +1", "note": "It's rough in every method, for a reason that its own record gives.", "r²SCAN": 65.4, "HSE06": 68.2, "PBEsol": 68.7}, {"member": "a charge of −1", "r²SCAN": 63.1, "HSE06": 62.9, "PBEsol": 62.6}], "agreement": {"margin": 1.0, "all methods": {"on_each_member's_sign": {"agree": 2, "disagree": 0}, "on_each_pair's_order": {"agree": 1, "disagree": 0}}, "HSE06 against r²SCAN": {"on_each_member's_sign": {"agree": 2, "disagree": 0}, "on_each_pair's_order": {"agree": 1, "disagree": 0}, "mean_difference": 1.3, "mean_absolute_difference_as_percent_of_the_mean_size": 2.3, "mean_absolute_difference_in_changes_between_members_as_percent_of_their_mean_size": 130.4}, "PBEsol against r²SCAN": {"on_each_member's_sign": {"agree": 2, "disagree": 0}, "on_each_pair's_order": {"agree": 1, "disagree": 0}, "mean_difference": 1.4, "mean_absolute_difference_as_percent_of_the_mean_size": 3.0, "mean_absolute_difference_in_changes_between_members_as_percent_of_their_mean_size": 165.2}}}]}